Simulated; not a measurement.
{"formula": "CeHf3O8", "space_group": "P1", "property": "Raman spectrum", "method": {"name": "harmonic modes at Γ, from force constants, Born charges and Raman tensors by perturbation theory in r²SCAN, with Placzek's formula for a powder's areas at 532 nm and 300 K, off resonance", "program": "The DFT code, with our own scripts for the modes, their symmetries and their areas", "known_error": "In our tests on 40 insulators, half of 110 measured Raman lines were met within 1.4%, and nine in ten within 7%; the line of largest area was the one that is measured strongest in 8 of 10 crystals (whose spectra we took from memory), and no efficiency was set against a measured one."}, "notes": ["Strongest means of largest area. Widths aren't calculated, and a narrow line may stand taller.", "Only a few kinds of bond are examined in naming a mode's motion, so it may also stretch others.", "The values leave out spin–orbit coupling.", "The remaining notes are on the crystal's structure and ground state.", "The gap in r²SCAN is typically 20 to 30% too narrow, by our tests.", "With spin–orbit coupling a gap in r²SCAN is usually too narrow, so it needn't be nearer the real one than the gap without."], "caution": "Some of these results are doubtful; see the notes after them.", "values": {"lines_allowed_by_symmetry": 33, "strongest_line_cm-1": 645, "strongest_line_percent_of_area": 14, "strongest_line_efficiency_1e-9_per_cm_per_sr": 200, "total_efficiency_1e-9_per_cm_per_sr": 1400, "lines": [{"frequency_cm-1": 91, "symmetry": "A", "area_percent_of_strongest": 20, "kinetic_energy_and_motion": "O 43%, Hf 34%, Ce 23%"}, {"frequency_cm-1": 107, "symmetry": "A", "area_percent_of_strongest": 18, "kinetic_energy_and_motion": "Hf 80%"}, {"frequency_cm-1": 118, "symmetry": "A", "area_percent_of_strongest": 20, "kinetic_energy_and_motion": "Hf 63%, Ce 29%"}, {"frequency_cm-1": 134, "symmetry": "A", "area_percent_of_strongest": 9, "kinetic_energy_and_motion": "Hf 75%, Ce 23%"}, {"frequency_cm-1": 136, "symmetry": "A", "area_percent_of_strongest": 22, "kinetic_energy_and_motion": "Hf 53%, O 30%, Ce 17%"}, {"frequency_cm-1": 142, "symmetry": "A", "area_percent_of_strongest": 16, "kinetic_energy_and_motion": "Hf 62%, Ce 25%"}, {"frequency_cm-1": 156, "symmetry": "A", "area_percent_of_strongest": 25, "kinetic_energy_and_motion": "Hf 86%"}, {"frequency_cm-1": 195, "symmetry": "A", "area_percent_of_strongest": 18, "kinetic_energy_and_motion": "O 82%"}, {"frequency_cm-1": 222, "symmetry": "A", "area_percent_of_strongest": 35, "kinetic_energy_and_motion": "O 70%, Hf 23%"}, {"frequency_cm-1": 233, "symmetry": "A", "area_percent_of_strongest": 25, "kinetic_energy_and_motion": "O 45%, Hf 37%, Ce 19%"}, {"frequency_cm-1": 246, "symmetry": "A", "area_percent_of_strongest": 33, "kinetic_energy_and_motion": "Hf 41%, O 41%, Ce 18%"}, {"frequency_cm-1": 256, "symmetry": "A", "area_percent_of_strongest": 16, "kinetic_energy_and_motion": "Hf 42%, O 32%, Ce 26%"}, {"frequency_cm-1": 266, "symmetry": "A", "area_percent_of_strongest": 18, "kinetic_energy_and_motion": "O 44%, Hf 40%, Ce 16%"}, {"frequency_cm-1": 278, "symmetry": "A", "area_percent_of_strongest": 16, "kinetic_energy_and_motion": "O 83%"}, {"frequency_cm-1": 289, "symmetry": "A", "area_percent_of_strongest": 16, "kinetic_energy_and_motion": "O 90%"}, {"frequency_cm-1": 305, "symmetry": "A", "area_percent_of_strongest": 6, "kinetic_energy_and_motion": "O 91%; stretches Hf–O"}, {"frequency_cm-1": 314, "symmetry": "A", "area_percent_of_strongest": 22, "kinetic_energy_and_motion": "O 91%"}, {"frequency_cm-1": 338, "symmetry": "A", "area_percent_of_strongest": 8, "kinetic_energy_and_motion": "O 89%; stretches Hf–O"}, {"frequency_cm-1": 347, "symmetry": "A", "area_percent_of_strongest": 13, "kinetic_energy_and_motion": "O 96%; stretches Hf–O"}, {"frequency_cm-1": 367, "symmetry": "A", "area_percent_of_strongest": 12, "kinetic_energy_and_motion": "O 92%; stretches Hf–O"}, {"frequency_cm-1": 397, "symmetry": "A", "area_percent_of_strongest": 15, "kinetic_energy_and_motion": "O 100%"}, {"frequency_cm-1": 410, "symmetry": "A", "area_percent_of_strongest": 10, "kinetic_energy_and_motion": "O 97%"}, {"frequency_cm-1": 451, "symmetry": "A", "area_percent_of_strongest": 23, "kinetic_energy_and_motion": "O 98%"}, {"frequency_cm-1": 479, "symmetry": "A", "area_percent_of_strongest": 13, "kinetic_energy_and_motion": "O 99%"}, {"frequency_cm-1": 508, "symmetry": "A", "area_percent_of_strongest": 20, "kinetic_energy_and_motion": "O 99%; stretches Hf–O"}, {"frequency_cm-1": 530, "symmetry": "A", "area_percent_of_strongest": 33, "kinetic_energy_and_motion": "O 100%; stretches Hf–O"}, {"frequency_cm-1": 552, "symmetry": "A", "area_percent_of_strongest": 14, "kinetic_energy_and_motion": "O 100%; stretches Hf–O"}, {"frequency_cm-1": 562, "symmetry": "A", "area_percent_of_strongest": 13, "kinetic_energy_and_motion": "O 99%; stretches Hf–O"}, {"frequency_cm-1": 596, "symmetry": "A", "area_percent_of_strongest": 35, "kinetic_energy_and_motion": "O 99%; stretches Hf–O"}, {"frequency_cm-1": 616, "symmetry": "A", "area_percent_of_strongest": 30, "kinetic_energy_and_motion": "O 99%; stretches Hf–O"}, {"frequency_cm-1": 645, "symmetry": "A", "area_percent_of_strongest": 100, "kinetic_energy_and_motion": "O 100%; stretches Ce–O and Hf–O"}, {"frequency_cm-1": 680, "symmetry": "A", "area_percent_of_strongest": 10, "kinetic_energy_and_motion": "O 100%; stretches Hf–O"}, {"frequency_cm-1": 714, "symmetry": "A", "area_percent_of_strongest": 17, "kinetic_energy_and_motion": "O 100%; stretches Hf–O"}], "optical_modes_by_where_symmetry_allows_them": {"Raman and infrared": "33A"}, "mean_electronic_permittivity": 5.36}, "structure": {"cell": {"a": 5.154, "b": 5.175, "c": 5.311, "alpha": 91.42, "beta": 90.39, "gamma": 91.58}, "sites": [["Ce", "1a", 0, 0, 0], ["Hf", "1a", 0.0246, 0.5139, 0.4563], ["Hf", "1a", 0.4815, 0.5132, 0.9538], ["Hf", "1a", 0.4838, 0.0194, 0.513], ["O", "1a", 0.2192, 0.2694, 0.705], ["O", "1a", 0.244, 0.7559, 0.74], ["O", "1a", 0.2951, 0.7592, 0.2535], ["O", "1a", 0.2996, 0.2706, 0.2233], ["O", "1a", 0.6626, 0.1782, 0.8456], ["O", "1a", 0.7218, 0.6904, 0.6495], ["O", "1a", 0.8116, 0.6293, 0.1434], ["O", "1a", 0.8166, 0.1615, 0.365]], "relaxed_in": "r²SCAN", "starting_structure": "an ordered model of a disordered alloy, made by putting other elements into a structure from the Materials Project or the Crystallography Open Database and relaxing it with the learned potential PET-OMat"}, "ground_state": {"method": "r²SCAN", "program": "dft", "energy_above_hull_meV_per_atom": 56, "magnetic_order": "none"}, "notes_on_the_results": {"notes": ["In the vibration at 645 cm⁻¹, with the largest move of an atom taken as 0.1 Å, the first-order changes of length include −0.03 to +0.07 Å for Hf–O (2.02 to 2.27 Å long, and changing most at 2.09) and −0.10 to −0.04 Å for Ce–O (2.16 to 2.42 Å long, and changing most at 2.26).", "With a least direct gap of only 2.26 eV in r²SCAN, the Raman strengths are rough, and in our test a gap of 1.2 eV gave ZnO the wrong strongest line. They grow fast as a gap narrows, so any error in the gap shows in them, and a laser of 2.33 eV that is near the real gap, or above it, gives other strengths, by resonance.", "Polar modes are given at their transverse frequencies, with only the Raman area that is scattered within about 15 cm⁻¹ of those. Their longitudinal and oblique waves scatter at other frequencies, up to 751 cm⁻¹, and are left out of the lines, the total and the shares.", "A separate calculation of its harmonic spectrum, by frozen waves, found no imaginary mode at its own wavevectors."]}, "run_times": {"this_property": ["r²SCAN DFPT Γ-point phonons, permittivity and Born charges with their ground state (12 atoms, 108 k-points, 144-point k-mesh for the field's response in a reduced basis): 17 min on 16 vCPUs (AMD EPYC).", "r²SCAN DFPT Raman tensors and χ⁽²⁾ with their ground state (12 atoms, 5×5×5 k-mesh, 6×6×6 k-mesh for the field's response in a reduced basis): 36 min on 16 vCPUs (AMD EPYC).", "Together these used 14 vCPU-hours."]}}